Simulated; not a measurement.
{"formula": "CaIrGe3", "space_group": "I4mm", "property": "optical response and colour of a metal", "method": {"name": "r²SCAN", "program": "dft", "known_error": "In our tests on 21 metals, its reflectance near 633 nm missed the measured one by 4 percentage points in the median, but by 19 to 28 in copper, TiN and AuAl₂, and in an earlier test by 38 in VN."}, "notes": ["The spectrum is that of independent particles, without local fields or spin–orbit coupling. The free electrons' damping isn't calculated, but taken as 0.1 eV. The transitions between bands are smeared by 0.1 eV, and their lifetimes, which would smooth peaks and dips, are left out.", "A reflectance is a flat surface's at normal incidence, and the colour is that of its mirror reflection in daylight. They and ε are means over polarisations. The film is free-standing and has that mean ε, and the sunlight is AM1.5G. The sphere is far smaller than the wavelength, and a value for a range is a mean over photon energy. The dip is the lowest clear local minimum from 390 to 750 nm, and its place is only rough.", "The lowest plasmon is taken as the first energy at which ε₁ rises through zero with an ε₂ under 2, or under 5 if that zero is sharp. The strongest peak of energy loss can lie far higher. Over 8 eV ε₁ often grazes zero, so the plasmon can be many eV wide, and another zero could have counted. Its energy hasn't been tested against measurement."], "values": {"unscreened_plasma_energy_of_free_electrons_eV": 4.2, "least_unscreened_plasma_energy_over_polarisations_eV": 3.81, "polarisation_of_plasmon_and_onset": "along c", "lowest_plasmon_eV": 17.17, "interband_onset_eV": null, "reflectance_percent": {"450 nm": 47, "550 nm": 49, "633 nm": 62, "650 nm": 63}, "permittivity_at_633_nm": {"ε1": -8.7, "ε2": 15}, "dip_in_reflectance": {"wavelength_nm": 490, "reflectance_percent": 47}, "interband_ε2": {"0.5 eV": 42, "0.75 eV": 36, "1 eV": 35, "1.25 eV": 37, "1.5 eV": 45, "2 eV": 14, "3 eV": 15, "5 eV": 8.4}, "plasmonic_quality_−ε1/ε2_at_633_nm": 0.58, "colour_CIELAB": {"L*": 77, "a*": 7, "b*": 4, "C*": 9}, "sunlight_absorbed_by_an_opaque_piece_percent": 41, "daylight_through_a_10_nm_film_percent": 33, "width_of_hyperbolic_range_eV": 0.0, "absorption_of_a_small_sphere_in_water_um2_per_um3": {"400 to 700 nm": 16, "700 to 1350 nm": 4.1}, "mean_interband_ε2_from_800_to_2500_nm": 39}, "structure": {"cell": {"a": 4.413, "c": 10.004}, "sites": [["Ca", "2a", 0, 0, 0], ["Ir", "2a", 0, 0, 0.3511], ["Ge", "2a", 0, 0, 0.5877], ["Ge", "4b", 0, 0.5, 0.245]], "relaxed_in": "r²SCAN", "starting_structure": "a calculated one, made by putting other elements into a structure from the Materials Project or the Crystallography Open Database and relaxing it with the learned potential PET-OMat"}, "ground_state": {"method": "r²SCAN", "program": "dft", "energy_above_hull_meV_per_atom": 1, "magnetic_order": "none"}, "notes_on_the_results": {"notes": ["The free electrons' plasma energy is 4.20 eV (3.8 across c and 4.9 along c). The plasmon is given for light polarised along c, where the crystal conducts best. That polarisation's ε₁ first rises through zero at 1.19 eV, but with an ε₂ of 24 that is too damped to count as a plasmon. The lowest zero that is sharp, or has little loss, is the plasmon at 17.17 eV.", "Up to 8 eV, the mean ε₂ of the transitions between bands has local peaks of 43 at 0.6 eV, 48 at 1.4 eV and 15 at 3.0 eV. For light polarised along c, the ε₂ of the transitions between bands is already over 1 at 0.3 eV, the lowest energy that is looked at, so no onset is given. A clear window, in which it stays under 1 just above the plasmon, is looked for only where the plasmon lies under 5 eV.", "At 633 nm, by axis, ε is −13 + 16i across c and 0.17 + 13i along c. Depending on the polarisation, it reflects 70% across c and 47% along c, a contrast of 23 points.", "The absorption of a small sphere of it in water has no strong, clear peak between 0.5 and 5 eV, but rises to 57 μm² per μm³ by 5 eV. The sphere's plasmon needs ε₁ near −3.5 and a small ε₂.", "From 0.50 eV to 1.18 eV, ε₁ is negative for one polarisation and positive for another, and that is the widest of several such stretches. But to count as hyperbolic it has to be larger in size than ε₂ in both, and no such range is 0.05 eV wide. Within that stretch it comes nearest at 0.89 eV, where ε is 9.7 + 43i across c and −6.6 + 29i along c."]}, "run_times": {"this_property": ["r²SCAN single point with independent-particle optics (5 atoms, 600 k-points, 75 bands, k·p interpolation between the k-points): 55 s on 4 vCPUs (AMD EPYC)."]}}